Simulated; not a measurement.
{"fragment": "HN(CH3)2", "formula": "C2H7N", "face": "MnP-type RhSi(011)", "about": "Part of a network of reactions for the thermal atomic layer deposition of RhSi on itself. The slab was cut from the crystal at rev-vdW-DF2's lattice (a = 5.570, b = 3.107, c = 6.393 Å), and is 7.0 Å thick, with its lowest 50% of atoms held and Si outermost. In rev-vdW-DF2 it had the lowest surface energy of 38 endings of 9 low-index faces that aren't polar, each in its smallest cell, at chemical potentials midway between those of the film's equilibria with its two neighbouring solids. In rev-vdW-DF2's tests of this slab with Cl, CO and an adatom, a finer k-mesh than the energies' moved an energy of adsorption by up to 0.02 eV (1.2%), and more held layers by 0.05 eV (3.8%), where the percentages are of those energies' mean size. The film is taken to be this form of the crystal, though it may grow in another, or be amorphous.", "method": "Plane-wave PAW DFT. rev-vdW-DF2 made the structures and vibrations, from starts that learned potentials proposed, and r²SCAN+rVV10, optB88-vdW and RPBE are single points on those structures. optB88-vdW is close kin to rev-vdW-DF2, so their agreement shows little, and RPBE has no dispersion, so it binds large fragments too weakly. A star marks what is adsorbed. Each fragment is alone in its cell on a clean face, where a film that grows is crowded and rough. Energies are electronic, with no zero-point energy unless they say so. The slab is Rh48Si48, with its lowest 48 atoms held, in a cell of 1.58 nm² by 25 Å, with a dipole correction. Its k-mesh is 2×2 shifted for structures and 2×2 shifted for energies, which are extrapolated from a Gaussian smearing of 0.2 eV. Each energy had a search for lower electronic states. rev-vdW-DF2's also tested for a magnet, and the other methods have spin only where it found one. Free molecules and solids were relaxed in rev-vdW-DF2 too, in cells and meshes of their own, and each method has one cutoff for them and the slab. Atoms count as bonded within 1.22 times the sum of their covalent radii plus 0.1 Å, and hollows of different stacking aren't told apart. Wavenumbers are with the slab held still, so by the reduced mass the stretch of a bond to one of its atoms is too low, by up to about half where that atom is much the lighter.", "search": "The learned potential PET-MAD relaxed 112 starts, which were made by docking it at random sites. It then tried 64 changes to the lowest. Another learned potential relaxed 144 more starts. DFT relaxed 4 of the proposed structures.", "known_errors": ["Against 9 binding energies of H, O and small molecules on Ru, Rh and Ir, derived from measurements, the mean absolute error was 0.33 eV (29% of the mean size) in rev-vdW-DF2, 0.49 (43%) in r²SCAN+rVV10, 0.33 (29%) in optB88-vdW and 0.29 (25%) in RPBE. In rev-vdW-DF2, all of them were too strong. RPBE's error is mostly that of NH₃ and two alkanes, which it binds too weakly or not at all. In rev-vdW-DF2, 7 differences between them of over 0.2 eV (0.61 on average) were 25% off, and 100% had the right sign. So rev-vdW-DF2 missed our pass mark (0.2 eV and 25%, with differences under 50% off and 85% right in sign). Trends between faces are barely tested. No measured case had a halogen, a precursor or a large ligand, or was on Mo or a compound.", "A random 75 early fragments were searched again, about three times as hard and from another seed. In rev-vdW-DF2 that found a state over 0.1 eV lower (3% of a mean formation energy) in 6 of them, by at most 0.8 eV. The larger ones among them had had about 50 to 65 starts on PET-MAD, where later ones have 112."], "adsorption_energy_eV": {"reaction": "HN(CH3)2(g) → HN(CH3)2*", "rev-vdW-DF2": -1.6, "r²SCAN+rVV10": -1.79, "optB88-vdW": -1.62, "RPBE": -0.81, "range": "0.98 eV, 67% of their mean size (0.19 eV without RPBE)", "signs": "agree"}, "formation_energy_eV": {"reaction": "2 CH4(g) + NH3(g) → HN(CH3)2* + 2 H2(g)", "rev-vdW-DF2": 0.29, "r²SCAN+rVV10": 0.32, "optB88-vdW": 0.26, "RPBE": 1.39, "range": "1.13 eV, 200% of their mean size (0.06 eV without RPBE)", "signs": "agree"}, "desorption": {"about": "Whole, by detailed balance with an ideal gas, assuming that every collision sticks with no barrier, on 15 sites a nm². It may react sooner. The adsorbate's atoms vibrate harmonically on a rigid slab, with imaginary modes and those under 50 cm⁻¹ raised to that, which understates the entropy of what is loosely bound.", "°C": [200, 300, 400], "rev-vdW-DF2_zero_point_change_on_adsorbing_eV": 0.09, "free_energy_of_adsorption_at_10_Pa_eV": {"rev-vdW-DF2": [-0.29, -0.04, 0.21], "r²SCAN+rVV10": [-0.48, -0.23, 0.02], "optB88-vdW": [-0.31, -0.06, 0.19], "RPBE": [0.5, 0.76, 1.01]}, "log10_rate_constant_per_s": {"rev-vdW-DF2": [1.0, 3.7, 5.6], "r²SCAN+rVV10": [-1.0, 2.0, 4.2], "optB88-vdW": [0.8, 3.5, 5.4], "RPBE": [9.4, 10.7, 11.5], "range": [10.4, 8.7, 7.3], "range_without_RPBE": [2.0, 1.7, 1.4]}}, "in_rev-vdW-DF2": {"bonded": "N to 1 Si", "bonds_to_the_slab_Å": {"N5–Si(s)": [1.98]}, "own_bonds_Å": {"C1–N5": 1.49, "N5–C7": 1.49}, "bader_charge_e": -0.01, "bader_charges_e": {"C1": 0.28, "N5": -1.18, "C7": 0.28}, "work_function_eV": {"clean": 4.84, "with_it": 3.97}, "largest_move_of_a_slab_atom_Å": 0.09, "wavenumbers_cm-1": "43 62 75 201 226 235 249 401 436 859 995 1011 1030 1095 1198 1228 1381 1387 1411 1423 1438 1442 1448 2939 2943 3021 3025 3033 3035 3280", "structure_Å": "C1 0.00 0.00 2.58; H2 -0.74 -0.80 2.41; H3 0.21 0.10 3.65; H4 0.92 -0.25 2.03; N5 -0.55 1.27 2.05; H6 0.17 2.00 2.11; C7 -1.76 1.73 2.79; H8 -2.08 2.70 2.40; H9 -1.53 1.80 3.86; H10 -2.57 1.00 2.62; Si(s) -0.89 1.26 0.09"}, "run_times": ["a search for a fragment's poses with the learned potential PET-MAD (106 atoms): 434 s on 16 vCPUs (AMD EPYC).", "relaxations with a learned potential, and not DFT (106 atoms): 25 s on one shared H100.", "rev-vdW-DF2 relaxation of a slab, 5 runs (96 to 106 atoms): 34 to 1,101 s each on 16 vCPUs (AMD EPYC, Intel Xeon).", "rev-vdW-DF2 single point on a slab, with a search for lower electronic states, 3 runs (96 to 106 atoms): 30 to 290 s each on 16 vCPUs (AMD EPYC).", "r²SCAN+rVV10 single point on a slab, with a search for lower electronic states, 2 runs (96 to 106 atoms): 138 to 164 s each on 16 vCPUs (AMD EPYC).", "optB88-vdW single point on a slab, with a search for lower electronic states, 2 runs (96 to 106 atoms): 26 to 94 s each on 16 vCPUs (AMD EPYC, Intel Xeon).", "RPBE single point on a slab, with a search for lower electronic states, 2 runs (96 to 106 atoms): 19 to 96 s each on 16 vCPUs (AMD EPYC, Intel Xeon).", "rev-vdW-DF2 force constants of an adsorbate by finite differences in the DFT code, 2 runs (106 atoms): 611 to 690 s each on 16 vCPUs (AMD EPYC)."]}